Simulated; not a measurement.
{"formula": "BaV4O8", "space_group": "C2/m", "property": "band gap", "method": {"name": "HSE06, without phonons or spin–orbit coupling", "program": "dft", "known_error": "In our tests on seven magnetic oxides of Ti or V, HSE06's gap was 0.9 to 2.2 eV wider than the measured one."}, "notes": ["HSE06 can hold up moments and open a false gap in a compound that is really a metal, as many with one d electron or a mixed valence are.", "Coordinates of k are in the reciprocal axes of the conventional cell.", "The remaining notes are on the crystal's structure and ground state.", "r²SCAN+U can choose the wrong magnetic order, or give one to a crystal that really has none."], "caution": "The crystal's structure or ground state is in some doubt; see the notes after the results.", "values": {"band_gap_eV": 1.69, "gap_type": "direct", "valence_top_at": "zone-boundary point k = (1, 0, 0)", "conduction_bottom_at": "zone-boundary point k = (1, 0, 0)", "least_direct_gap_eV": 1.69, "sizes_of_the_largest_moments_within_atomic_spheres_μB": {"V": 1.47}}, "structure": {"cell": {"a": 10.037, "b": 5.948, "c": 8.062, "beta": 128.11}, "sites": [["Ba", "2a", 0, 0, 0], ["V", "4h", 0, 0.2584, 0.5], ["V", "4i", 0.256, 0, 0.529], ["O", "4i", 0.1678, 0, 0.6665], ["O", "4i", 0.3309, 0, 0.3461], ["O", "8j", 0.0907, 0.2452, 0.3377]], "relaxed_in": "r²SCAN+U (U = 1 eV on V)", "starting_structure": "a calculated one from the Alexandria database"}, "ground_state": {"method": "r²SCAN+U", "program": "dft", "energy_above_hull_meV_per_atom": 93, "band_gap_eV": 0.45, "magnetic_order": "ferromagnetic", "kind_of_order_is_decided_in_this_method": false}, "notes_on_the_results": {"notes": ["Both edges belong to the majority spin.", "The remaining notes are on the crystal's structure and ground state.", "Another structure of this formula, one built by analogy in space group C2/m too but with its atoms arranged differently, lies 34 meV per atom below the crystal.", "The magnetic order is undecided, since the lowest states are too close to rank with confidence."]}, "run_times": {"this_property": ["HSE06 single point with band energies (13 atoms, 32 k-points, bands at 5 k-points, spin-polarised): 41 s on 16 vCPUs (AMD EPYC)."]}}